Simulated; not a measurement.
{"formula": "Ba6Rh2PdAu", "space_group": "R3", "property": "orbital make-up of the electronic states", "method": {"name": "r²SCAN, with Löwdin's projections of the states", "program": "our DFT code", "known_error": "In our tests on 61 crystals, our DFT code and VASP agreed within 0.05 eV on a centre and 1 point on a share nine times in ten, but another choice of orbitals often changes a share by 10 to 60% of itself, and typically moves a centre by 0.1 eV, or by 0.3 for an early metal's d and 0.7 for a metal's p."}, "notes": ["Our DFT code projects the states on free atoms' orbitals, made orthogonal by Löwdin's method, and our own script averages over energy, so counts and shares are approximate.", "A shell's centre is the mean energy of the middle 80% of its filled states, over all its element's atoms, and its marks are the means around their 10% and 90% points. Its count includes its share of the bonds, so a formally empty shell has one too.", "Energies are from the Fermi level, and states are counted down to −12 eV, or −17 for Ba 5p. A shell may have gaps between its marks, so its centre is a mean and needn't be a level. Weight in a distant band can pull a mark far out, and the centre too.", "Densities of states are of both spins, and are converged to about 5%, except beside narrow peaks and in dips. Those at the Fermi level are averaged over about 0.1 eV, so beside a steep edge they take in its tail.", "The rest of the states lies in shells that aren't named, such as most elements' outer s, or in no orbital, as between the atoms. Most metals' empty p shells aren't projected on, so their neighbours' counts and shares take in part of that weight.", "The empty d shell of Ba is projected on for the shares, and not for the counts.", "The d shell of Ba is wide enough to take in part of the neighbours' states, so its weight at the Fermi level can be too high.", "These states are calculated without spin–orbit coupling, which would split Au 5d and Ba 5p."], "structure": {"cell": {"a": 7.878, "c": 21.724}, "sites": [["Ba", "9b", 0.005, 0.3602, 0], ["Ba", "9b", 0.0108, 0.6345, 0.5026], ["Rh", "3a", 0, 0, 0.242], ["Rh", "3a", 0, 0, 0.7406], ["Pd", "3a", 0, 0, 0.9321], ["Au", "3a", 0, 0, 0.4338]], "relaxed_in": "r²SCAN", "starting_structure": "a calculated one from the Alexandria database"}, "values": {"filled_shells": {"Ba 5p": {"electrons_per_atom": 6.0, "centre_eV": -13.9, "lower_mark_eV": -14.1, "upper_mark_eV": -13.7}, "Rh 4d": {"electrons_per_atom": 9.1, "centre_eV": -1.57, "lower_mark_eV": -1.8, "upper_mark_eV": -1.2}, "Pd 4d": {"electrons_per_atom": 9.7, "centre_eV": -2.71, "lower_mark_eV": -2.8, "upper_mark_eV": -2.6}, "Au 5d": {"electrons_per_atom": 9.9, "centre_eV": -4.71, "lower_mark_eV": -4.8, "upper_mark_eV": -4.6}}, "states_at_the_fermi_level_per_eV_per_atom": 0.66, "mean_states_per_eV_per_atom_in_ranges_from_the_fermi_level": {"−1.5 to 0 eV": 0.86, "−0.3 to 0 eV": 0.6, "0 to 0.3 eV": 0.69, "0 to 1.5 eV": 0.84}, "shares_at_the_fermi_level_percent": {"Ba 5d": 60, "Rh 4d": 6, "Pd 4d": 1, "the rest": 33}, "states_at_the_fermi_level_per_eV_per_atom_of_its_element": {"Ba 5d": 0.65, "Rh 4d": 0.2, "Pd 4d": 0.058, "Au 5d": 0.024}}, "ground_state": {"method": "r²SCAN", "program": "our DFT code", "energy_above_hull_meV_per_atom": 61, "magnetic_order": "none"}, "notes_on_the_results": {"notes": ["Within 1.5 eV of the Fermi level the density of states, per eV and atom and averaged over about 0.1 eV, is highest (3.11) at the lower end of that range. Within 1.5 eV of the Fermi level it is lowest (0.20) at −0.60 eV."]}, "run_times": {"this_property": ["Our DFT code, r²SCAN single point with density of states, 2 runs (10 atoms, 6×6×6 k-mesh, 10×10×10 k-mesh for the density of states): 82 to 84 s each on 16 vCPUs (AMD EPYC).", "Of these, the runs added for the analysis of the shells (methods run: r²SCAN) used 22 vCPU-minutes.", "Of these, the runs added for the analysis of the Fermi level (methods run: r²SCAN) used 22 vCPU-minutes.", "A calculation may also rest on runs that weren't added for it."]}}